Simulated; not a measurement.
{"formula": "PuTiO3Cl", "space_group": "C2/m", "property": "electric field gradients and quadrupole couplings", "method": {"name": "r²SCAN+U (U = 1 eV on Pu and 1.4 eV on Ti)", "program": "dft", "known_error": "In our tests on 74 crystals, none a known magnet or with a U, 83 quadrupole couplings lay typically 10% from the measured ones, but small ones can be far off, and in four salts with nearly degenerate d orbitals Fe's Mössbauer splittings were mostly 1.6 to 3 times too large."}, "notes": ["The gradients are for atoms at rest. Vzz is the tensor's principal value of largest size. A coupling is the size of eQVzz/h, for the isotope's tabulated quadrupole moment Q (Stone, IAEA, INDC(NDS)-0833, 2021). A site's number counts its element's sites in the structure's order.", "Spin–orbit coupling is left out, which can move the gradients at and beside Pu. In our tests it moved some heavy elements' by next to nothing, and Bi's in Bi₂Se₃ by over half.", "The gradients are those of the magnetic state, whose order, uneven filling of the orbitals or slight distortion can give a site a gradient or an asymmetry that the structure's symmetry forbids. Where it makes a site's atoms differ, the largest is given. An NQR line leaves out the hyperfine field of that order, which would split it.", "The remaining notes are on the crystal's structure and ground state.", "With spin–orbit coupling a gap in r²SCAN+U is usually too narrow, so it needn't be nearer the real one than the gap without.", "r²SCAN+U can choose the wrong magnetic order, or give one to a crystal that really has none."], "caution": "Some of these results are doubtful; see the notes after them.", "values": {"sites": {"Pu": {"Vzz_1e21_V_per_m2": null}, "Ti": {"Vzz_1e21_V_per_m2": 4.27, "asymmetry": 0.3, "isotope": "49Ti", "quadrupole_coupling_size_MHz": 25.5, "highest_NQR_line_MHz": 5.41}, "O1": {"Vzz_1e21_V_per_m2": 2.6, "asymmetry": 0.47, "isotope": "17O", "quadrupole_coupling_size_MHz": 1.61, "highest_NQR_line_MHz": 0.464}, "O2": {"Vzz_1e21_V_per_m2": -0.43, "asymmetry": 0.94, "isotope": "17O", "quadrupole_coupling_size_MHz": 0.265, "highest_NQR_line_MHz": 0.071}, "O3": {"Vzz_1e21_V_per_m2": -0.64, "asymmetry": 0.32, "isotope": "17O", "quadrupole_coupling_size_MHz": 0.394, "highest_NQR_line_MHz": 0.116}, "Cl": {"Vzz_1e21_V_per_m2": 2.1, "asymmetry": 0.26, "Vzz_axis": "towards a neighbouring O", "isotope": "35Cl", "quadrupole_coupling_size_MHz": 4.14, "highest_NQR_line_MHz": 2.09}}}, "structure": {"cell": {"a": 9.791, "b": 3.937, "c": 10.331, "beta": 106.62}, "sites": [["Pu", "4i", 0.2224, 0, 0.2042], ["Ti", "4i", 0.3782, 0, 0.5629], ["O", "4i", 0.1683, 0, 0.4418], ["O", "4i", 0.3505, 0, 0.7354], ["O", "4i", 0.4233, 0, 0.3816], ["Cl", "4i", 0.1119, 0, 0.9011]], "relaxed_in": "r²SCAN+U (U = 1 eV on Pu and 1.4 eV on Ti)", "starting_structure": "a guess, made by putting other elements into another crystal's structure, and relaxing or resizing it with learned potentials"}, "ground_state": {"method": "r²SCAN+U", "program": "dft", "energy_above_hull_meV_per_atom": 0, "magnetic_order": "ferromagnetic", "kind_of_order_is_decided_in_this_method": false}, "notes_on_the_results": {"notes": ["In 10²¹ V/m², Vzz comes out as −19.1 (asymmetry 0.59) at Pu. That isn't given as a value, since the f shell may be partly filled, and this calculation can't be relied on for which of its orbitals are filled.", "By Löwdin's projections, Cl's p orbital along the axis of Vzz holds 1.77 electrons, and the two across it 1.81 each on average. These counts move charge from anions to cations, so they compare only between sites with like neighbours, and to about 0.03 electron. In our tests an imbalance of under 0.2 electron followed the gradient poorly.", "Where the asymmetry is near 1, Vzz's sign and axis say little.", "The remaining notes are on the crystal's structure and ground state.", "The ground state's moments on plutonium are the spins alone, without the orbital moments that spin–orbit coupling brings. The real moments on plutonium, and their order, may be quite different, or they may vanish.", "The magnetic order is undecided, since the lowest states are too close to rank with confidence.", "The gap depends on the order: in r²SCAN+U and on the same k-points, another state, with opposed spins and no net moment, has a gap that is 0.05 eV wider.", "The electrons with a U may settle in several states, and this is the lowest that a search found in this cell."]}, "run_times": {"this_property": ["r²SCAN+U single point with electric field gradients (12 atoms, 320 k-points, spin-polarised): 46 s on 16 vCPUs (Intel Xeon).", "r²SCAN+U single point (12 atoms, 320 k-points, spin-polarised): 57 s on 16 vCPUs (Intel Xeon).", "Together these used 27 vCPU-minutes."]}}